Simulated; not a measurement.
{"series": "Core levels after adsorption of CH3F on Ru(0001)", "what_changes": "how the surface is ended", "about": "These values are gathered from the members' own records, and the series may have further members that aren't given here. A pair of members is compared in the methods that have both. The methods disagree on it if two put it in opposite orders, each by more than any stated margin, and it's otherwise too close to tell if one is within that margin. Signs are counted likewise. A percentage is null where the mean size is within the margin. Agreement between methods doesn't show that they're right.", "quantities": [{"quantity": "F 1s binding energy from the Fermi level, in eV", "methods_and_checks": ["Plane-wave PAW DFT in VASP 6.6.1, as the difference of total energies with and without a core hole, corrected on a surface for the hole's periodic images. Each functional takes the same structure, which r²SCAN+rVV10 in our DFT code relaxed, mostly from a learned potential's proposal. Each element's binding energies are tied to one measured line, so the functionals' agreement on their size shows little, and it's their changes between members that test them. The runs have a frozen core, and on our test molecules r²SCAN's 2p shifts of Al, Si, P and S were on average 6 to 7% larger than all-electron PySCF's, by up to 0.6 eV, and some metals' were off by as large a share or more. A small shift whose initial- and final-state parts nearly cancel can be off by a larger one. A member with unlike atoms of an element gives the sort that its note names. Unless the quantity names an element, that atom can be of another element from one member to the next, as the one that binds comes first. Outside metals each face has its own zero, its vacuum level, so a change of binding energy between faces includes that of their potentials, and spectra wouldn't show it as it stands. Members can differ in their site and coverage, and their own records have the known errors."], "members": [{"member": "bare Ru(0001)", "note": "1s of F in CH3F, bonded to C, and to Ru of the surface; its sort is unchecked against measurements", "r²SCAN": 686.39, "RPBE": 686.29, "PBEsol": 686.25}, {"member": "Ru(0001), with a quarter layer of O in hcp hollows (2×2)", "note": "1s of F in CH3F, bonded to C, and to Ru of the surface; its sort is unchecked against measurements", "r²SCAN": 686.54, "RPBE": 686.43, "PBEsol": 686.41}], "agreement": {"margin": 0.1, "all methods": {"on_each_member's_sign": {"agree": 2, "disagree": 0}, "on_each_pair's_order": {"agree": 1, "disagree": 0}}, "RPBE against r²SCAN": {"on_each_member's_sign": {"agree": 2, "disagree": 0}, "on_each_pair's_order": {"agree": 1, "disagree": 0}, "mean_difference": -0.105, "mean_absolute_difference_as_percent_of_the_mean_size": 0.0, "mean_absolute_difference_in_changes_between_members_as_percent_of_their_mean_size": 6.7}, "PBEsol against r²SCAN": {"on_each_member's_sign": {"agree": 2, "disagree": 0}, "on_each_pair's_order": {"agree": 1, "disagree": 0}, "mean_difference": -0.135, "mean_absolute_difference_as_percent_of_the_mean_size": 0.0, "mean_absolute_difference_in_changes_between_members_as_percent_of_their_mean_size": 6.7}}}, {"quantity": "shift from free CH3F's F bonded to C, in eV", "methods_and_checks": ["Plane-wave PAW DFT in VASP 6.6.1, as the difference of total energies with and without a core hole, corrected on a surface for the hole's periodic images. Each functional takes the same structure, which r²SCAN+rVV10 in our DFT code relaxed, mostly from a learned potential's proposal. Each element's binding energies are tied to one measured line, so the functionals' agreement on their size shows little, and it's their changes between members that test them. The runs have a frozen core, and on our test molecules r²SCAN's 2p shifts of Al, Si, P and S were on average 6 to 7% larger than all-electron PySCF's, by up to 0.6 eV, and some metals' were off by as large a share or more. A small shift whose initial- and final-state parts nearly cancel can be off by a larger one. A member with unlike atoms of an element gives the sort that its note names. Unless the quantity names an element, that atom can be of another element from one member to the next, as the one that binds comes first. Outside metals each face has its own zero, its vacuum level, so a change of binding energy between faces includes that of their potentials, and spectra wouldn't show it as it stands. Members can differ in their site and coverage, and their own records have the known errors."], "members": [{"member": "bare Ru(0001)", "note": "1s of F in CH3F, bonded to C, and to Ru of the surface; counted from free CH3F's F bonded to C; its sort is unchecked against measurements", "r²SCAN": -1.41, "RPBE": -1.68, "PBEsol": -1.53}, {"member": "Ru(0001), with a quarter layer of O in hcp hollows (2×2)", "note": "1s of F in CH3F, bonded to C, and to Ru of the surface; counted from free CH3F's F bonded to C; its sort is unchecked against measurements", "r²SCAN": -1.1, "RPBE": -1.38, "PBEsol": -1.25}], "agreement": {"margin": 0.1, "all methods": {"on_each_member's_sign": {"agree": 2, "disagree": 0}, "on_each_pair's_order": {"agree": 1, "disagree": 0}}, "RPBE against r²SCAN": {"on_each_member's_sign": {"agree": 2, "disagree": 0}, "on_each_pair's_order": {"agree": 1, "disagree": 0}, "mean_difference": -0.275, "mean_absolute_difference_as_percent_of_the_mean_size": 21.9, "mean_absolute_difference_in_changes_between_members_as_percent_of_their_mean_size": 3.2}, "PBEsol against r²SCAN": {"on_each_member's_sign": {"agree": 2, "disagree": 0}, "on_each_pair's_order": {"agree": 1, "disagree": 0}, "mean_difference": -0.135, "mean_absolute_difference_as_percent_of_the_mean_size": 10.8, "mean_absolute_difference_in_changes_between_members_as_percent_of_their_mean_size": 9.7}}}, {"quantity": "C 1s binding energy from the Fermi level, in eV", "methods_and_checks": ["Plane-wave PAW DFT in VASP 6.6.1, as the difference of total energies with and without a core hole, corrected on a surface for the hole's periodic images. Each functional takes the same structure, which r²SCAN+rVV10 in our DFT code relaxed, mostly from a learned potential's proposal. Each element's binding energies are tied to one measured line, so the functionals' agreement on their size shows little, and it's their changes between members that test them. The runs have a frozen core, and on our test molecules r²SCAN's 2p shifts of Al, Si, P and S were on average 6 to 7% larger than all-electron PySCF's, by up to 0.6 eV, and some metals' were off by as large a share or more. A small shift whose initial- and final-state parts nearly cancel can be off by a larger one. A member with unlike atoms of an element gives the sort that its note names. Unless the quantity names an element, that atom can be of another element from one member to the next, as the one that binds comes first. Outside metals each face has its own zero, its vacuum level, so a change of binding energy between faces includes that of their potentials, and spectra wouldn't show it as it stands. Members can differ in their site and coverage, and their own records have the known errors."], "members": [{"member": "bare Ru(0001)", "note": "1s of C in CH3F, bonded to 3 H and F; its sort is unchecked against measurements", "r²SCAN": 286.78, "RPBE": 286.63, "PBEsol": 286.47}, {"member": "Ru(0001), with a quarter layer of O in hcp hollows (2×2)", "note": "1s of C in CH3F, bonded to 3 H and F; its sort is unchecked against measurements", "r²SCAN": 286.87, "RPBE": 286.72, "PBEsol": 286.57}], "agreement": {"margin": 0.1, "all methods": {"on_each_member's_sign": {"agree": 2, "disagree": 0}, "on_each_pair's_order": {"agree": 0, "disagree": 0, "too_close_to_tell": 1}}, "RPBE against r²SCAN": {"on_each_member's_sign": {"agree": 2, "disagree": 0}, "on_each_pair's_order": {"agree": 0, "disagree": 0, "too_close_to_tell": 1}, "mean_difference": -0.15, "mean_absolute_difference_as_percent_of_the_mean_size": 0.1, "mean_absolute_difference_in_changes_between_members_as_percent_of_their_mean_size": null}, "PBEsol against r²SCAN": {"on_each_member's_sign": {"agree": 2, "disagree": 0}, "on_each_pair's_order": {"agree": 0, "disagree": 0, "too_close_to_tell": 1}, "mean_difference": -0.305, "mean_absolute_difference_as_percent_of_the_mean_size": 0.1, "mean_absolute_difference_in_changes_between_members_as_percent_of_their_mean_size": null}}}, {"quantity": "shift from free CH3F's C bonded to 3 H and F, in eV", "methods_and_checks": ["Plane-wave PAW DFT in VASP 6.6.1, as the difference of total energies with and without a core hole, corrected on a surface for the hole's periodic images. Each functional takes the same structure, which r²SCAN+rVV10 in our DFT code relaxed, mostly from a learned potential's proposal. Each element's binding energies are tied to one measured line, so the functionals' agreement on their size shows little, and it's their changes between members that test them. The runs have a frozen core, and on our test molecules r²SCAN's 2p shifts of Al, Si, P and S were on average 6 to 7% larger than all-electron PySCF's, by up to 0.6 eV, and some metals' were off by as large a share or more. A small shift whose initial- and final-state parts nearly cancel can be off by a larger one. A member with unlike atoms of an element gives the sort that its note names. Unless the quantity names an element, that atom can be of another element from one member to the next, as the one that binds comes first. Outside metals each face has its own zero, its vacuum level, so a change of binding energy between faces includes that of their potentials, and spectra wouldn't show it as it stands. Members can differ in their site and coverage, and their own records have the known errors."], "members": [{"member": "bare Ru(0001)", "note": "1s of C in CH3F, bonded to 3 H and F; counted from free CH3F's C bonded to 3 H and F; its sort is unchecked against measurements", "r²SCAN": -1.77, "RPBE": -2.0, "PBEsol": -1.9}, {"member": "Ru(0001), with a quarter layer of O in hcp hollows (2×2)", "note": "1s of C in CH3F, bonded to 3 H and F; counted from free CH3F's C bonded to 3 H and F; its sort is unchecked against measurements", "r²SCAN": -1.52, "RPBE": -1.76, "PBEsol": -1.67}], "agreement": {"margin": 0.1, "all methods": {"on_each_member's_sign": {"agree": 2, "disagree": 0}, "on_each_pair's_order": {"agree": 1, "disagree": 0}}, "RPBE against r²SCAN": {"on_each_member's_sign": {"agree": 2, "disagree": 0}, "on_each_pair's_order": {"agree": 1, "disagree": 0}, "mean_difference": -0.235, "mean_absolute_difference_as_percent_of_the_mean_size": 14.3, "mean_absolute_difference_in_changes_between_members_as_percent_of_their_mean_size": 4.0}, "PBEsol against r²SCAN": {"on_each_member's_sign": {"agree": 2, "disagree": 0}, "on_each_pair's_order": {"agree": 1, "disagree": 0}, "mean_difference": -0.14, "mean_absolute_difference_as_percent_of_the_mean_size": 8.5, "mean_absolute_difference_in_changes_between_members_as_percent_of_their_mean_size": 8.0}}}, {"quantity": "shift from the substrate's own line, of a surface atom that the species has changed, in eV", "methods_and_checks": ["Plane-wave PAW DFT in VASP 6.6.1, as the difference of total energies with and without a core hole, corrected on a surface for the hole's periodic images. Each functional takes the same structure, which r²SCAN+rVV10 in our DFT code relaxed, mostly from a learned potential's proposal. Each element's binding energies are tied to one measured line, so the functionals' agreement on their size shows little, and it's their changes between members that test them. The runs have a frozen core, and on our test molecules r²SCAN's 2p shifts of Al, Si, P and S were on average 6 to 7% larger than all-electron PySCF's, by up to 0.6 eV, and some metals' were off by as large a share or more. A small shift whose initial- and final-state parts nearly cancel can be off by a larger one. A member with unlike atoms of an element gives the sort that its note names. Unless the quantity names an element, that atom can be of another element from one member to the next, as the one that binds comes first. Outside metals each face has its own zero, its vacuum level, so a change of binding energy between faces includes that of their potentials, and spectra wouldn't show it as it stands. Members can differ in their site and coverage, and their own records have the known errors."], "members": [{"member": "bare Ru(0001)", "note": "3d5/2 of surface Ru bonded to 9 Ru, and to F of the species; its sort is unchecked against measurements", "r²SCAN": -0.26, "RPBE": -0.27, "PBEsol": -0.23}, {"member": "Ru(0001), with a quarter layer of O in hcp hollows (2×2)", "note": "3d5/2 of surface Ru bonded to 9 Ru, and to F of the species; its sort is unchecked against measurements", "r²SCAN": -0.38, "RPBE": -0.37, "PBEsol": -0.33}], "agreement": {"margin": 0.1, "all methods": {"on_each_member's_sign": {"agree": 2, "disagree": 0}, "on_each_pair's_order": {"agree": 0, "disagree": 0, "too_close_to_tell": 1}}, "RPBE against r²SCAN": {"on_each_member's_sign": {"agree": 2, "disagree": 0}, "on_each_pair's_order": {"agree": 0, "disagree": 0, "too_close_to_tell": 1}, "mean_difference": 0.0, "mean_absolute_difference_as_percent_of_the_mean_size": 3.1, "mean_absolute_difference_in_changes_between_members_as_percent_of_their_mean_size": 16.7}, "PBEsol against r²SCAN": {"on_each_member's_sign": {"agree": 2, "disagree": 0}, "on_each_pair's_order": {"agree": 0, "disagree": 0, "too_close_to_tell": 1}, "mean_difference": 0.04, "mean_absolute_difference_as_percent_of_the_mean_size": 12.5, "mean_absolute_difference_in_changes_between_members_as_percent_of_their_mean_size": 16.7}}}]}